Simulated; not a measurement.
{"formula": "KAg3Mn(CN)6", "space_group": "P312", "property": "band gap", "method": {"name": "HSE06, without phonons or spin–orbit coupling", "program": "dft", "known_error": "We have no test on such magnets, and in our tests on 44 magnetic insulators of 3d metals HSE06 missed the measured gap by 0.7 eV on average."}, "notes": ["Whether the gap is direct is judged in the zone of the magnetic cell, which is twice as large as the crystal's primitive cell and folds its bands.", "Excitations within a partly filled d shell can absorb light far below this gap.", "The remaining notes are on the crystal's structure and ground state.", "r²SCAN can choose the wrong magnetic order, or give one to a crystal that really has none."], "structure": {"cell": {"a": 6.757, "c": 8.212}, "sites": [["K", "1a", 0, 0, 0], ["Ag", "3k", 0.8263, 0.1737, 0.5], ["Mn", "1c", "1/3", "2/3", 0], ["C", "6l", 0.3398, 0.0166, 0.2857], ["N", "6l", 0.0756, 0.4066, 0.1643]], "relaxed_in": "r²SCAN", "starting_structure": "a measured one from the Crystallography Open Database"}, "values": {"band_gap_eV": 3.24, "gap_type": "direct", "least_direct_gap_eV": 3.24}, "ground_state": {"method": "r²SCAN", "program": "dft", "energy_above_hull_meV_per_atom": 298, "band_gap_eV": 1.97, "magnetic_order": "antiferromagnetic"}, "run_times": {"this_property": ["HSE06 single point with band energies (34 atoms, 12 k-points, bands at 2 k-points, spin-polarised): 73 s on 16 vCPUs (AMD EPYC 9R45)."]}}